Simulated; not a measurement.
{"material": "amorphous SiO₂/largely crystalline HfO₂ with an oxide layer of In, at 3.6×10¹⁴ cations/cm²", "family": "thinner and thicker dipole layers between amorphous silica and largely crystalline hafnia", "design": {"dopant": "In", "codopant": null, "share": 50, "cations": 4}, "added_cations_1e14_per_cm2": {"In": 3.63}, "method": "Learned potentials made this structure. NEP89 quenched the two films, and PET-MAD relaxed them, and then, with every mass set to 25 u, melted the middle of the stack at 5000 K, held it at 3200 K for 4.5 ps, cooled it to 1400 K in 9 ps and then to 100 K, and relaxed it. r²SCAN at 500 eV (PAW, Γ point, dipole correction) then relaxed it for up to 12 steps, towards 0.12 eV/Å. Atoms tagged 0 stayed where the potentials put them, and those tagged 2 moved as one body. The undoped stacks' and crystalline oxides' values were calculated beforehand in the DFT code, with the same PAW files. A threshold shift is the vacuum step of a blank, which is the same stack with a layer of HfO₂, less this stack's. The blank's layer has as many cations as this one. What HSE06 adds to the blank is taken from a blank with eight. No cell was tested for whether bonds still join the silica to the hafnia.", "check_against_measurements": "At this dose the method failed its check. With La, Al and Y, mean shifts from the blank were 0.165 V off, where predicting no shift gives 0.166, though the three came out in the measured order. From the stack with no layer, which wasn't the check's zero, they were 0.05 V off. The measured values were interpolated or scaled from other doses, and the other elements and quantities are unchecked at this one. No measured shift was compared for In.", "limits": "There is no silicon channel, gate metal or fixed charge, and the layer was put at the interface by hand. The potentials have no explicit long-range electrostatics. PET-MAD's energies favour large dipoles more than r²SCAN's do, so it probably exaggerates differences between layers. The slab's free faces can set its gap. The melt's height is fixed by an assumed volume for each oxide, which the added thickness mostly repeats.", "note": "This is one small glass. Its step scatters from glass to glass by 0.6 to 1.2 V, depending on the layer, so only the mean of many is a prediction. A state's shares are as the DFT code divides it among the atoms, and another division would give other shares.", "zero_of_the_shifts": "The blank only adds HfO₂ to HfO₂, which should shift nothing, yet its vacuum step lies 0.21 ± 0.05 V from that of the stack with no layer, for an unknown cause. So the zero of these shifts is unsure by about that much, and those from the blank were mostly more negative than the measured ones. This layer's mean shift is negative from the blank and positive from the stack with no layer, so the calculation doesn't show which way it moves a threshold.", "threshold_shift_of_all_cells_V": {"mean": -0.152, "standard_error": 0.062, "cells": 127, "mean_from_the_stack_with_no_layer": 0.06}, "r2SCAN": {"vacuum_step_hafnia_less_silica_eV": -1.576, "slab_gap_eV": 3.638, "highest_filled_state_shares": {"O": 0.96, "Si": 0.0, "Hf": 0.04, "In": 0.0}, "lowest_empty_state_shares": {"O": 0.58, "Si": 0.04, "Hf": 0.1, "In": 0.28}, "threshold_shift_V": -0.344, "largest_force_left_eV_per_angstrom": 0.105, "dopants": {"In": {"effective_coordination_number": 4.5, "oxygen_bond_angstrom": 2.113, "share_of_its_oxygens_on_Si": 0.32, "share_of_its_oxygens_on_Hf": 0.74}}, "Si_O_Si_bridges": 43, "oxygens_on_one_Si": 10, "O_O_bonds": 0}, "structure_from_the_learned_potentials": {"cell_angstrom": [10.5, 10.5, 28.0], "elements": "O O O O O O O O Si O Si O O O Si O Si O O Si O Si O O Si Si Si O O O Si O O O Si O Si O O O Si O O O O O O O O Si Si Si Si O Si O O O O Si O O Si O Si O Si O O O Si Si Hf O O Hf Hf O O O O Hf O O O O O Hf O Hf O O O O Hf O O Hf O Hf O Hf O O O O O O Hf O O O O Hf Hf Hf O Hf O O Hf O O O Hf O Hf O O O Hf Hf O O Hf O Hf O O O Hf O Hf O O O In O O O In In O In", "tags": "0010101011011011001010000001111001010101011010001010001011110011101010112121222212122121111211212112121222112222121121221121221221221121111212111111111111", "positions_angstrom": [[5.346, 7.885, 5.622], [6.791, 5.822, 6.023], [5.054, 1.912, 12.385], [0.037, 2.566, 6.838], [5.649, 3.365, 15.078], [3.437, 4.273, 8.257], [9.202, 5.362, 13.069], [1.665, 0.792, 5.87], [3.873, 8.746, 11.496], [6.609, 0.991, 10.526], [1.586, 2.216, 6.632], [7.014, 5.07, 9.768], [0.369, 8.954, 10.774], [2.336, 8.826, 7.368], [7.339, 10.35, 9.583], [1.692, 3.389, 10.023], [7.77, 0.373, 6.471], [4.191, 5.452, 5.999], [4.776, 4.629, 11.653], [1.474, 7.513, 7.845], [5.047, 8.348, 12.5], [8.383, 5.905, 6.292], [7.542, 0.557, 8.066], [5.347, 9.317, 7.819], [9.937, 8.491, 6.082], [5.214, 8.133, 8.933], [2.143, 9.734, 6.007], [0.312, 3.606, 12.15], [6.673, 6.182, 12.17], [4.106, 8.062, 10.043], [10.116, 10.318, 11.205], [5.153, 6.782, 8.018], [8.458, 3.424, 8.158], [2.464, 2.017, 12.121], [2.932, 2.97, 9.072], [3.762, 10.345, 11.33], [5.375, 6.476, 6.421], [7.136, 7.984, 13.987], [8.534, 5.994, 7.917], [2.48, 8.062, 11.918], [9.028, 3.075, 6.66], [7.095, 3.456, 11.677], [9.545, 4.889, 10.268], [8.937, 9.77, 6.172], [0.627, 6.344, 11.68], [9.098, 7.178, 5.546], [3.725, 9.862, 5.566], [1.899, 6.135, 7.065], [8.766, 10.215, 10.332], [8.52, 4.809, 9.028], [5.974, 7.217, 13.205], [2.922, 4.879, 6.826], [5.168, 9.394, 6.19], [10.449, 7.977, 7.537], [1.891, 4.588, 15.925], [0.84, 8.941, 5.303], [6.587, 8.857, 9.706], [0.345, 1.223, 10.785], [10.088, 10.336, 12.824], [1.148, 2.536, 11.293], [6.382, 10.398, 5.757], [2.355, 1.893, 8.019], [1.256, 7.624, 10.933], [4.006, 2.156, 9.971], [6.634, 1.916, 11.863], [8.192, 1.866, 5.963], [3.825, 1.453, 11.431], [2.261, 3.598, 6.034], [1.642, 7.196, 9.416], [8.988, 4.465, 5.808], [10.139, 5.056, 11.797], [6.349, 4.853, 11.25], [3.993, 2.372, 22.272], [2.927, 5.617, 16.785], [2.704, 4.125, 22.642], [4.389, 7.199, 16.234], [1.328, 4.124, 21.172], [0.206, 9.374, 20.875], [7.986, 5.867, 20.681], [7.98, 9.369, 20.681], [8.504, 0.173, 15.34], [3.99, 9.372, 22.272], [1.586, 4.364, 19.066], [5.459, 5.873, 20.874], [5.144, 7.622, 22.693], [6.718, 4.054, 18.962], [2.732, 9.372, 20.689], [2.532, 2.504, 18.41], [8.102, 6.627, 16.366], [5.467, 3.578, 17.242], [6.595, 0.668, 19.108], [7.95, 7.621, 22.633], [1.631, 7.29, 19.013], [2.98, 8.624, 16.24], [1.327, 7.625, 21.174], [9.44, 0.931, 18.749], [2.699, 0.622, 22.643], [10.403, 10.177, 14.729], [0.481, 9.3, 17.594], [3.996, 5.872, 22.27], [9.095, 4.363, 18.291], [6.579, 4.123, 21.167], [1.827, 0.669, 18.988], [10.39, 7.625, 22.697], [5.146, 4.122, 22.694], [2.702, 7.625, 22.645], [4.001, 2.153, 17.029], [5.569, 5.641, 17.237], [9.238, 9.372, 22.264], [2.736, 5.876, 20.688], [0.208, 2.374, 20.876], [5.454, 9.374, 20.877], [4.089, 7.629, 18.37], [9.24, 2.373, 22.265], [5.879, 9.402, 18.416], [6.861, 1.551, 14.999], [5.142, 0.623, 22.696], [2.392, 9.137, 18.26], [7.949, 0.625, 22.629], [10.389, 0.623, 22.693], [7.792, 8.644, 15.728], [4.116, 10.218, 17.946], [7.952, 4.125, 22.642], [6.589, 7.572, 19.118], [6.572, 0.624, 21.164], [7.982, 2.381, 20.681], [9.445, 9.421, 18.77], [0.211, 5.875, 20.881], [10.393, 4.121, 22.695], [9.788, 8.31, 15.019], [1.325, 0.624, 21.172], [9.24, 5.871, 22.267], [1.643, 0.414, 15.16], [7.175, 2.404, 16.906], [6.574, 7.624, 21.163], [2.532, 4.46, 14.464], [3.393, 5.784, 18.794], [1.627, 3.225, 16.741], [5.851, 8.497, 16.473], [2.734, 2.37, 20.69], [7.6, 5.992, 18.321], [5.456, 2.374, 20.876], [8.257, 2.467, 18.619], [9.257, 7.244, 18.721], [4.087, 3.904, 18.777], [5.432, 0.341, 15.114], [9.521, 6.229, 14.832], [4.972, 6.444, 14.309], [7.849, 9.395, 17.623], [0.493, 5.482, 16.083], [0.172, 5.785, 18.292], [4.42, 4.348, 13.677], [7.481, 1.425, 13.124], [3.551, 0.321, 15.885]]}, "structure_after_r2SCAN": {"cell_angstrom": [10.5, 10.5, 28.0], "elements": "O O O O O O O O Si O Si O O O Si O Si O O Si O Si O O Si Si Si O O O Si O O O Si O Si O O O Si O O O O O O O O Si Si Si Si O Si O O O O Si O O Si O Si O Si O O O Si Si Hf O O Hf Hf O O O O Hf O O O O O Hf O Hf O O O O Hf O O Hf O Hf O Hf O O O O O O Hf O O O O Hf Hf Hf O Hf O O Hf O O O Hf O Hf O O O Hf Hf O O Hf O Hf O O O Hf O Hf O O O In O O O In In O In", "tags": "0010101011011011001010000001111001010101011010001010001011110011101010112121222212122121111211212112121222112222121121221121221221221121111212111111111111", "positions_angstrom": [[5.346, 7.885, 5.622], [6.791, 5.822, 6.023], [5.067, 1.877, 12.344], [0.037, 2.566, 6.838], [5.83, 3.085, 14.88], [3.437, 4.273, 8.257], [9.086, 5.24, 12.96], [1.665, 0.792, 5.87], [3.823, 8.697, 11.484], [6.502, 0.95, 10.419], [1.586, 2.216, 6.632], [6.981, 4.975, 9.632], [0.313, 8.918, 10.684], [2.336, 8.826, 7.368], [7.322, 10.317, 9.555], [1.692, 3.374, 10.022], [7.77, 0.373, 6.471], [4.191, 5.452, 5.999], [4.738, 4.52, 11.464], [1.474, 7.513, 7.845], [4.962, 8.229, 12.496], [8.383, 5.905, 6.292], [7.542, 0.557, 8.066], [5.347, 9.317, 7.819], [9.937, 8.491, 6.082], [5.214, 8.133, 8.933], [2.143, 9.734, 6.007], [0.324, 3.582, 12.134], [6.626, 6.154, 11.88], [4.078, 8.073, 10.014], [10.105, 10.284, 11.187], [5.153, 6.782, 8.018], [8.458, 3.424, 8.158], [2.472, 1.979, 12.093], [2.932, 2.97, 9.072], [3.762, 10.3, 11.363], [5.375, 6.476, 6.421], [7.185, 7.84, 13.739], [8.534, 5.994, 7.917], [2.408, 8.056, 11.893], [9.028, 3.075, 6.66], [7.066, 3.41, 11.593], [9.552, 4.863, 10.235], [8.937, 9.77, 6.172], [0.571, 6.327, 11.686], [9.098, 7.178, 5.546], [3.725, 9.862, 5.566], [1.899, 6.135, 7.065], [8.716, 10.237, 10.374], [8.52, 4.809, 9.028], [5.982, 7.081, 13.024], [2.922, 4.879, 6.826], [5.168, 9.394, 6.19], [10.449, 7.977, 7.537], [2.046, 4.257, 15.699], [0.84, 8.941, 5.303], [6.596, 8.814, 9.69], [0.331, 1.197, 10.778], [10.186, 10.22, 12.8], [1.15, 2.502, 11.279], [6.382, 10.398, 5.757], [2.355, 1.893, 8.019], [1.196, 7.596, 10.905], [3.992, 2.107, 9.945], [6.642, 1.861, 11.745], [8.192, 1.866, 5.963], [3.817, 1.402, 11.395], [2.261, 3.598, 6.034], [1.628, 7.157, 9.409], [8.988, 4.465, 5.808], [10.116, 5.006, 11.755], [6.296, 4.772, 11.081], [4.192, 1.99, 22.005], [3.076, 5.274, 16.567], [2.903, 3.743, 22.375], [4.535, 6.855, 16.007], [1.526, 3.742, 20.906], [0.404, 8.992, 20.609], [8.184, 5.485, 20.415], [8.178, 8.987, 20.414], [8.657, -0.098, 15.169], [4.188, 8.99, 22.006], [1.77, 3.984, 18.818], [5.657, 5.491, 20.608], [5.343, 7.24, 22.426], [6.902, 3.686, 18.716], [2.93, 8.99, 20.423], [2.715, 2.134, 18.138], [8.176, 6.334, 16.13], [5.638, 3.222, 17.006], [6.755, 0.294, 18.851], [8.148, 7.238, 22.367], [1.797, 6.942, 18.758], [3.121, 8.26, 15.996], [1.526, 7.243, 20.907], [9.616, 0.563, 18.486], [2.898, 0.24, 22.377], [10.595, 9.878, 14.67], [0.609, 8.97, 17.268], [4.194, 5.49, 22.003], [9.284, 3.999, 18.026], [6.777, 3.741, 20.9], [1.993, 0.29, 18.716], [10.589, 7.242, 22.43], [5.344, 3.74, 22.428], [2.9, 7.243, 22.379], [4.182, 1.796, 16.766], [5.677, 5.291, 17.054], [9.437, 8.99, 21.998], [2.934, 5.494, 20.422], [0.406, 1.992, 20.609], [5.653, 8.992, 20.61], [4.256, 7.3, 18.142], [9.439, 1.991, 21.999], [6.02, 9.024, 18.182], [7.063, 1.266, 14.787], [5.34, 0.241, 22.43], [2.532, 8.787, 17.979], [8.147, 0.243, 22.363], [10.587, 0.241, 22.427], [7.892, 8.398, 15.471], [4.27, 9.86, 17.697], [8.15, 3.743, 22.376], [6.769, 7.192, 18.863], [6.77, 0.242, 20.898], [8.181, 1.999, 20.415], [9.6, 9.049, 18.509], [0.409, 5.493, 20.614], [10.591, 3.739, 22.429], [9.896, 8.023, 14.809], [1.524, 0.242, 20.905], [9.438, 5.489, 22.001], [1.874, 0.088, 14.965], [7.354, 2.068, 16.677], [6.773, 7.242, 20.897], [2.678, 4.168, 14.239], [3.623, 5.418, 18.546], [1.793, 2.881, 16.491], [5.976, 8.166, 16.246], [2.932, 1.988, 20.423], [7.773, 5.637, 18.063], [5.654, 1.992, 20.61], [8.454, 2.112, 18.364], [9.44, 6.876, 18.454], [4.26, 3.523, 18.538], [5.682, 0.0, 14.891], [9.667, 5.958, 14.715], [5.102, 6.167, 14.108], [7.996, 9.034, 17.399], [0.648, 5.14, 15.875], [0.365, 5.412, 18.081], [4.561, 4.02, 13.47], [7.591, 1.288, 12.887], [3.788, -0.048, 15.646]]}, "run_times": ["melt and quench of 2 cells with the learned potential PET-MAD, 64 runs (154 atoms): 1,990 to 5,156 s each on 4 vCPUs (AMD EPYC, Intel Xeon).", "r²SCAN relaxation, 127 runs (154 atoms): 94 to 569 s each on 16 vCPUs (AMD EPYC, Intel Xeon).", "HSE06 single point, 4 runs (154 atoms): 332 to 412 s each on 16 vCPUs (AMD EPYC)."]}